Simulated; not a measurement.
{"formula": "BaRuAl3", "space_group": "Pm-3m", "property": "relaxed structure and formation energy", "method": {"name": "r²SCAN", "program": "dft", "known_error": "On alloys and other crystals with few anions or none in our tests, it missed measured formation enthalpies by 0.05 eV per atom and volumes by 1.5% on average. Its competing phases and elements may have used any of our builds. Put on one zero, their energies agreed within 0.13 meV per atom in nine of ten, but about one magnetic run in fifty ended in another state."}, "notes": ["A learned potential took the relaxation's first steps, and DFT finished it. No distortion of lower symmetry was looked for, except any that an order of spins or orbitals brings, so the crystal may be unstable against one.", "The hull is built from a list of measured and predicted phases of these elements, in the same method. Most of those were relaxed by a learned potential and then loosely by DFT, which in a few left the potential's cell as it was.", "In our tests the cohesive energies of 22 transition metals missed by 0.4 eV per atom on average, and a compound carries its elements' errors in proportion.", "The states at the Fermi level are averaged over about 0.1 eV.", "The formation energy is relative to bcc Ba, hcp Ru and fcc Al.", "Our list of phases has no other structure of this formula, so none was compared."], "values": {"formation_energy_eV_per_atom": -0.475, "energy_above_hull_meV_per_atom": 91, "cohesive_energy_eV_per_atom": 4.3, "band_gap_eV": 0.0, "states_at_fermi_level_per_eV_per_atom": 0.37, "unenhanced_sommerfeld_coefficient_mJ_per_K2_per_mol_of_atoms": 0.88, "density_g_per_cm3": 4.72, "volume_Å3_per_atom": 22.47, "magnetic_order": "none", "list_of_orders": [{"order": "parallel spins", "energy_meV_per_magnetic_atom": -10.6}, {"order": "no moments", "energy_meV_per_magnetic_atom": 0}], "dimensions_of_bonding": 3, "is_polar": false, "nearest_neighbours_Å": {"Ru–Al": 2.41, "Ba–Al": 3.41}, "neighbours": {"Ba": "12 Al at 3.41 Å [cuboctahedron]", "Ru": "6 Al at 2.41 Å [octahedron]", "Al": "2 Ru at 2.41 Å (180° apart), 4 Ba at 3.41 Å and 8 Al at 3.41 Å"}, "lowest_mixture_of_other_formulas": [{"formula": "RuAl2", "space_group": "Fddd", "share_of_atoms": 0.6, "formation_energy_eV_per_atom": -0.769, "structure_is_from": "the Materials Project"}, {"formula": "Ba4Al5", "space_group": "P6_3/mmc", "share_of_atoms": 0.36, "formation_energy_eV_per_atom": -0.292, "structure_is_from": "the Materials Project"}, {"formula": "Ba", "share_of_atoms": 0.04}], "energy_above_that_mixture_meV_per_atom": 91}, "structure": {"cell": {"a": 4.825}, "sites": [["Ba", "1a", 0, 0, 0], ["Ru", "1b", 0.5, 0.5, 0.5], ["Al", "3c", 0, 0.5, 0.5]], "relaxed_in": "r²SCAN", "before_relaxation": {"source": "a calculated one from the Alexandria database", "space_group": "Pm-3m", "cell": {"a": 4.842}, "sites": [["Ba", "1a", 0, 0, 0], ["Ru", "1b", 0.5, 0.5, 0.5], ["Al", "3c", 0, 0.5, 0.5]]}}, "notes_on_the_results": {"notes": ["This is the lowest state found from five collinear starts. The list's distances and energies, per Ru, are from rougher runs with fewer k-points, on the structure relaxed from parallel spins. With the two compared states relaxed and with the full k-points, none of them keeps its moments."]}, "run_times": {"relaxation_and_ground_state": ["The learned potential PET-MAD, first guess at the structure, which DFT may not use (5 atoms): 12 s on 4 vCPUs (AMD EPYC).", "r²SCAN single point, 12 runs: from 5 s (5 atoms, 250 k-points, light settings) to 14 s (10 atoms, 5×5×5 k-mesh, spin-polarised, light settings) on 4 vCPUs, summing to 1.7 min.", "r²SCAN relaxation (5 atoms, 500 k-points, 4 steps): 25 s on 4 vCPUs (Intel Xeon).", "r²SCAN single point with band energies (5 atoms, 500 k-points, bands at 85 k-points): 9 s on 4 vCPUs (AMD EPYC).", "Together these used 9.7 vCPU-minutes."]}}